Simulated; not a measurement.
{"film": "Ru", "face": "Ru(10-15)", "precursor": "Ru(EtCp)2", "co_reactants": ["NH3"], "abbreviations": {"EtCpH": "1-ethylcyclopentadiene, C7H10", "EtCp": "ethylcyclopentadienyl, C7H9"}, "about": "A calculated cycle of thermal atomic layer deposition (ALD), in growth on one face of the film itself, so it says nothing of nucleation on another material. Its values are calculated, and use a measurement only where they say so. The precursor and the process may never have been tried, and volatility wasn't calculated. * marks an adsorbed species, (g) a gas and (s) a solid. Formulas show which atoms are joined, and no multiple bonds.", "caveat": "In rev-vdW-DF2's tests of this slab with Cl, CO and an adatom, a finer k-mesh than the energies' moved an energy of adsorption by up to 0.01 eV (0.6%), a wider cell (where the site was the same) by 0.01 eV (0.6%), and more held layers by 0.13 eV (7.0%), where the percentages are of those energies' mean size.", "series": ["Thermal ALD on Ru(10-15) with NH3, in which the metal's precursor changes", "Thermal ALD on Ru(10-15) from Ru(EtCp)2, in which the co-reactant changes", "Thermal ALD from Ru(EtCp)2 and NH3, in which the film or its face changes"], "conditions": "Ru(EtCp)2 at 10 Pa for 2 s, then NH3 at 100 Pa for 10 s, each followed by 5 s in vacuum.", "method": {"slab": "The slab was cut from the crystal at rev-vdW-DF2's lattice (a = 2.711, c = 4.276 Å), and is 7.2 Å thick, with its lowest 50% of atoms held. It has narrow (0001) terraces, between steps of both close-packed sorts.", "dft": "Plane-wave PAW DFT in our DFT code. Each adsorbed fragment and each step was calculated alone on a slab about 11 to 14 Å wide. Learned potentials proposed poses and paths, and rev-vdW-DF2 gave the structures and the adsorbates' harmonic vibrations. r²SCAN+rVV10, optB88-vdW and RPBE are single points on those. optB88-vdW is close kin to rev-vdW-DF2, so their agreement shows little. RPBE has no dispersion, and can leave a molecule unbound on those structures, which acts as a false barrier to its landing, so its kinetics means little for bulky precursors.", "network": "The steps were listed by rule: the loss of each ligand, the scissions of small fragments, chosen transfers of H and of ligands, and the ways to volatile products. A step outside that list may be faster. A metal complex or silane that any of our cycles doses is taken only in the pose in which it lands, even where a step makes it on the face. Some have a form that is lower by 0.2 to about 2 eV, so such a step can be far too slow. A larger ligand breaks down only by the one or two routes that a rough search with the learned potential PET-MAD found easiest, and takes H in one order. That choice matters: for one Ru precursor, adding other cycles' carbon fragments cut the growth 7 to 600 times, and the precursor's own deposition thousands of times.", "rates": "Harmonic transition-state theory, on the adsorbates' own modes less a saddle's lowest, with those under 50 cm⁻¹ raised to that, and ideal gases with their full entropy. There's no tunnelling, and equivalent paths count once. Diffusion and a molecule's landing in its adsorbed state are assumed to have no barrier. An atom joins or leaves a solid, with no barrier, as a bare adatom. On a flat face a lone one usually lies well above the solid, so the last ligand may leave more easily at a real step or island. A metal atom can also do so with one of the face's O, as at a kink, and in a further run with one halogen. Either can give etching, which may or may not be real. Where DFT's layers of a compound film's own elements, or of Al or Zn, gather into islands, atoms also pass straight between those and the solids, which can speed etching as well as growth, though a step's values are a lone adatom's. Other atoms first have to leave theirs.", "simulation": "Our own mean-field rate equations, with 15 sites a nm² and nothing fitted to measurements, ran from the clean face for up to 100 cycles. Residues can go on building up for thousands, so even a growth that isn't marked as still changing may later fall, or stop. By-products never return, one with a metal, Si or B but no C or H leaves no faster than its vapour pressure in that functional allows (where it isn't also a reactant, and the calculated solids and 100 Pa of O2 can make it up; RPBE's is often many powers of ten above the others', and can give false etching), and the face keeps its structure. In a cycle, residues stay on top and block the face, and a solid that their chemical potentials favour is only noted. The precursor was also run by itself, on the steps that all its cycles on this face share, and once more with its metal's carbides, nitrides, oxides and phosphides free to grow and one atomic layer of the film within reach. Any carbon of its own can also become graphite, with no barrier, in a third such run, and in no other. In those three its own O, and its N except on a nitride, are crowded as its other fragments are. No other solid has a surface of its own, so the model can miss the growth of an oxide that ends a real window. The cycles ended sooner only where they repeated exactly, or were very slow to integrate. Any others are marked as still changing if their deposit varied by over 5% plus 0.005 atoms a nm² in the last 30, unless they swing. A swing's mean can depend on the time steps. Bare foreign adatoms that are under 1e-20 a site name no solid, unless the face also holds islands of them, or bare carbon chains.", "crowding": "A fragment's binding weakens as in DFT's layers of it, or of one with the same two or more atoms other than H, and steeply beyond the densest, which a small cell can make too sharp for a large ligand. Any other, and NH3, is raised by the layer's spreading pressure times its van der Waals footprint, and if it's volatile by at most its binding. Any attraction in DFT's layers is left out, unless single atoms gather into islands. A gas with a calculated vapour pressure counts as volatile above 1e-4 Pa, a sharp switch that can itself start or stop the growth. Only this cycle's own layers lend their curves, so another cycle on this face may crowd the same fragment differently. A molecule that may lie on top of the layer takes almost no room, so one that evaporates slowly can pile up past a layer. A metal complex's saddle is raised as its reactants are, and any other by the mean of its two sides. There are no hydrogen bonds between unlike species, so NH3 and H2O are hindered too much. In 5678 of our rev-vdW-DF2 calculations of a fragment or a saddle in a layer of another, made after this rule was chosen, the mean rise was 0.52 eV, and 0.80 eV by this rule, whose mean error was 0.50 eV (77% of the rises' mean size). 40% of those layers were of O, CO, Cl or F, and 75% on pure metals. A full layer can jam, since a step's products need their whole size in it, which can give a false lack of growth. Growth can be very sensitive to those sizes: making one residue 7% smaller cut one cycle's a hundredfold, and giving fragments that differ only in H their own sizes, in place of one, moved some onsets by over 200 K, in several functionals alike. The model also assumes that H crowds only H, that bare metal atoms crowd only each other, that a co-reactant's own O, N, halogen, Si, B, Al or Zn species crowd only each other (but for O beside a halide or oxide precursor), and that all the rest crowd each other. In DFT's layers those groups do crowd each other. The assumption stands in for a real layer's defects and for reactions on top of it, so the groups' amounts can add up to more than a real face holds. One further run has a single group. Where a layer was calculated in two cells, and its lone fragment binds more strongly in the wider one than in the narrower, that gain is left out, as is any smaller repulsion."}, "checks_against_measurements": ["This model missed our pass mark against published processes (70% of each outcome right, and temperatures within 50 K, better than guessing their median and 75% in order). So did an earlier version, whose cases guided its changes. It ran at its own doses, on flat faces, and is fitted to no case, but wasn't built blind to any. Growth counted, self-limited or not, at any temperature that the paper tried, unless one foreign solid stayed favoured. The figures are rev-vdW-DF2's. Its new cases are too few for a pass. Of 6 processes that grew the metal, it grew it in 3, but all of those are just old cases with one more dose. In 6 that grew an oxide or a nitride, it grew no metal, but nothing else either. For 7 precursors, its temperatures of decomposition were a mean 219 K from the published ones (42% of the absolute temperature; +162 K with its sign), or 120 K (23%; +40 K) if their carbon can become graphite, against 85 K for guessing their median. Many of the published ones are only upper bounds, and one is disputed. On the old cases, which are no test of the changes, it grew the metal in 19 of the 24 that did (RPBE in 4, and rev-vdW-DF2 in 2 if every adsorbate crowds every other), and wrongly in 3 of the 11 that didn't. It was off by 78 K (16%; +58 K) in 18 lowest reported temperatures of growth, against 47 K for guessing, and by 267 K (50%; +255 K) in 8 of decomposition, or 126 K (24%; +37 K) with graphite, against 86 K. Temperatures outside 50 to 650 °C count as those ends, and without graphite 9 of the 15 precursors didn't decompose below 650 °C. Most of the processes that grew the metal burn the ligands of Ru, Rh or Ir, and none confirms the model's growth from a chloride, or of a silicide or an aluminide.", "Against the tabulated enthalpies of 26 whole reactions of 12 precursors (halides, carbonyls and RuO₄), for each molecule of precursor, the mean absolute error was 1.57 eV (47% of the mean size) in rev-vdW-DF2, 1.59 (47%) in r²SCAN+rVV10, 1.94 (57%) in optB88-vdW and 1.76 (52%) in RPBE. Every one was too far uphill in every method, so the methods' spread doesn't show this error. VASP repeated three of them in all but RPBE, and was a further 0.05 to 0.36 eV uphill (2% to 13% of the error). In rev-vdW-DF2, 93 differences between them of over 0.3 eV (5.1 on average) were 15% off, and 95% had the right sign. So rev-vdW-DF2 missed our pass mark (0.5 eV and 15%). For 3 that burn two precursors' ligands, the mean absolute error was 5.53 eV (8.9% of the mean size) in rev-vdW-DF2, 4.46 (7.1%) in r²SCAN+rVV10, 5.67 (9.1%) in optB88-vdW and 4.88 (7.8%) in RPBE. So rev-vdW-DF2 missed our pass mark (the same).", "Against 15 barriers of small molecules on Ru, Rh, Ir and NiAl, derived from measurements (three are those of functionals that match molecular beams, one of them RPBE), the mean absolute error was 0.41 eV (46% of the mean size) in rev-vdW-DF2, 0.50 (55%) in r²SCAN+rVV10, 0.35 (39%) in optB88-vdW and 0.16 (18%) in RPBE. On average rev-vdW-DF2 put the 7 from the gas 0.56 eV (77%) too low, the 5 splittings on the surface 0.29 eV (31%) too low and the 3 recombinations 0.28 eV (22%) too high. In rev-vdW-DF2, 29 differences between them of over 0.2 eV (0.87 on average) were 58% off, and 86% had the right sign. So rev-vdW-DF2 missed our pass mark (0.2 eV and 25%, with differences under 50% off and 85% right in sign). RPBE met it. Trends between faces are barely tested. No measured case had a halogen, a precursor or a large ligand, or was on Mo or a silicide.", "Against 9 binding energies of H, O and small molecules on Ru, Rh and Ir, derived from measurements, the mean absolute error was 0.33 eV (29% of the mean size) in rev-vdW-DF2, 0.49 (43%) in r²SCAN+rVV10, 0.33 (29%) in optB88-vdW and 0.29 (25%) in RPBE. In rev-vdW-DF2, all of them were too strong. RPBE's error is mostly that of NH₃ and two alkanes, which it binds too weakly or not at all. In rev-vdW-DF2, 7 differences between them of over 0.2 eV (0.61 on average) were 25% off, and 100% had the right sign. So rev-vdW-DF2 missed our pass mark (0.2 eV and 25%, with differences under 50% off and 85% right in sign). Trends between faces are barely tested. No measured case had a halogen, a precursor or a large ligand, or was on Mo or a compound."], "this_network": {"fragments": 55, "steps": {"with a saddle": 75, "with no saddle on their lowest proposed path": 1}, "layers": 12}, "how_steps_are_given": "Each functional's list is the reaction energy and the barrier (electronic, in eV), and log10 of the rate constant per second at 200, 300 and 400 °C. All are for the bare face, and count from reactants that lie apart, so crowding changes them. A rate is the constant times each reactant's coverage, and a landing's is for one site at its dose's pressure. The bonds and the prefactor are rev-vdW-DF2's, and the prefactor goes with the electronic barrier at 300 °C. The lists of fastest steps rank only scissions, chosen transfers and desorption, and not additions or most other reverse steps, which may be faster.", "cycle": {"simulation": "rev-vdW-DF2's at 475 °C", "outcome": "self-limited growth, with solid C favoured", "its last cycle's balance for each Ru atom, to two figures, without traces but with side reactions, which an endless supply of gas can make huge": "Ru(EtCp)2(g) + 2.5e+06 NH3(g) → Ru(s) + 14 HCN(g) + 3.8e+06 H2(g) + 1.2e+06 N2(g)", "route": "One closed route along that cycle's net flows, for one unit of Ru. Others run beside it, so its net reaction needn't be the balance.", "net": {"reaction": "Ru(EtCp)2(g) + 14 NH3(g) → Ru(s) + 14 HCN(g) + 23 H2(g)", "electronic energy, and free energy at 200, 300 and 400 °C with each gas at 1 bar, in eV": {"rev-vdW-DF2": [30.83, 11.3, 8.34, 5.32], "r²SCAN+rVV10": [34.35, 14.82, 11.86, 8.84], "optB88-vdW": [29.25, 9.71, 6.76, 3.74], "RPBE": [28.82, 9.28, 6.33, 3.31]}, "agreement": "The functionals agree on the sign at 300 °C, where they differ by up to 5.53 eV, or 66% of its mean size.", "by_other_methods": {"about": "Enthalpy at 298 K, partly from measurement. The gases and the solid's free atoms are in each method, in Gaussians, with rev-vdW-DF2's vibrations. The atoms condense by their elements' measured enthalpies of sublimation (CRC Handbook, 2000), and a compound forms from its elements in rev-vdW-DF2. It has no spin–orbit coupling, whose lowering of a heavy atom would put deposition further downhill. No rate or simulation uses it. Against the tabulated enthalpies of 12 reductions of gaseous halides and oxides by H₂, the mean absolute error was 0.46 eV (20% of the mean size) in ωB97M-V, 0.55 (23%) in ωB97M(2) and 0.35 (15%) in CCSD(T). So ωB97M-V missed our pass mark (0.5 eV and 15%). On the 26 reactions by which the slabs' methods were checked, the mean absolute error was 0.72 eV (21% of the mean size) in ωB97M-V, 0.85 (25%) in ωB97M(2) and 0.32 (9.4%) in CCSD(T). On the 3 that burn ligands, the mean absolute error was 1.68 eV (2.7% of the mean size) in ωB97M-V, 1.68 (2.7%) in ωB97M(2) and 0.32 (2.1%) in CCSD(T) (on the 1 that gave a value). No scored case had Rh or Ir.", "enthalpy_at_25_°C_eV": {"CCSD(T)": 24.71, "ωB97M-V": 26.39, "ωB97M(2)": 25.86}}}, "doses": [{"dose": "Ru(EtCp)2", "sum": "Ru(EtCp)2(g) → Ru(s) + 9 H2(g) + 7 C2*", "steps": [{"step": "Ru(EtCp)2(g) → Ru(EtCp)2*", "rev-vdW-DF2": [-3.07, 0.0, 3.7, 3.6, 3.6], "r²SCAN+rVV10": [-3.64, 0.0, 3.7, 3.6, 3.6], "optB88-vdW": [-2.86, 0.0, 3.7, 3.6, 3.6], "RPBE": [0.29, 0.29, -2.3, -2.0, -1.7]}, {"step": "Ru(EtCp)2* → Ru(EtCp)* + (EtCp)*", "rev-vdW-DF2": [-2.4, 0.05, 11.9, 12.0, 12.1], "r²SCAN+rVV10": [-2.47, 0.08, 11.6, 11.8, 11.9], "optB88-vdW": [-2.44, 0.0, 12.5, 12.5, 12.5], "RPBE": [-2.67, 0.0, 12.5, 12.5, 12.5], "bonds_at_the_saddle": "Ru–C 2.56 Å", "log10_prefactor": 12.5}, {"step": "Ru(EtCp)* → Ru(cyclo[C(CH2CH3)CCHCHCH])* + H*", "rev-vdW-DF2": [0.14, 1.07, 3.3, 5.1, 6.4], "r²SCAN+rVV10": [0.1, 1.12, 2.7, 4.6, 6.0], "optB88-vdW": [0.19, 1.11, 2.8, 4.7, 6.0], "RPBE": [0.36, 0.91, 4.9, 6.5, 7.5], "bonds_at_the_saddle": "C–H 1.54 Å", "log10_prefactor": 14.5}, {"step": "Ru(cyclo[C(CH2CH3)CCHCHCH])* → Ru* + cyclo[C(CH2CH3)CCHCHCH]*", "note": "Its lowest proposed path only rose, with no saddle, so the barrier is a lower bound for that path.", "rev-vdW-DF2": [0.02, 0.75, 5.2, 6.6, 7.6], "r²SCAN+rVV10": [-0.03, 0.88, 3.9, 5.5, 6.6], "optB88-vdW": [0.11, 0.69, 5.8, 7.1, 8.0], "RPBE": [0.3, 0.53, 7.5, 8.5, 9.2], "log10_prefactor": 13.2}, {"step": "(EtCp)* → cyclo[C(CH2CH3)CCHCHCH]* + H*", "rev-vdW-DF2": [-0.24, 0.51, 9.3, 10.0, 10.4], "r²SCAN+rVV10": [-0.42, 0.42, 10.2, 10.7, 11.1], "optB88-vdW": [-0.11, 0.64, 7.9, 8.8, 9.5], "RPBE": [0.28, 0.92, 4.9, 6.3, 7.4], "bonds_at_the_saddle": "C–H 1.52 Å", "log10_prefactor": 14.4}, {"step": "cyclo[C(CH2CH3)CCHCHCH]* → cyclo[C(CHCH3)CCHCHCH]* + H*", "times": "2", "rev-vdW-DF2": [-0.33, 0.44, 9.3, 9.9, 10.4], "r²SCAN+rVV10": [-0.35, 0.49, 8.8, 9.5, 10.0], "optB88-vdW": [-0.29, 0.51, 8.5, 9.2, 9.8], "RPBE": [-0.22, 0.52, 8.4, 9.2, 9.8], "bonds_at_the_saddle": "C–H 1.55 Å", "log10_prefactor": 13.8}, {"step": "cyclo[C(CHCH3)CCHCHCH]* → cyclo[C(CHCH2)CCHCHCH]* + H*", "times": "2", "rev-vdW-DF2": [-0.62, 0.35, 9.3, 9.9, 10.3], "r²SCAN+rVV10": [-0.75, 0.33, 9.5, 10.1, 10.4], "optB88-vdW": [-0.54, 0.41, 8.7, 9.4, 9.9], "RPBE": [-0.53, 0.4, 8.8, 9.5, 9.9], "bonds_at_the_saddle": "C–H 1.18 Å", "log10_prefactor": 13.0}, {"step": "cyclo[C(CHCH2)CCHCHCH]* → cyclo[C(CHCH2)CCCHCH]* + H*", "times": "2", "rev-vdW-DF2": [0.04, 0.75, 6.5, 7.7, 8.6], "r²SCAN+rVV10": [0.08, 0.85, 5.5, 6.9, 7.8], "optB88-vdW": [-0.01, 0.73, 6.7, 7.9, 8.7], "RPBE": [-0.18, 0.58, 8.4, 9.2, 9.9], "bonds_at_the_saddle": "C–H 1.58 Å", "log10_prefactor": 14.3}, {"step": "cyclo[C(CHCH2)CCCHCH]* → cyclo[C(CHCH)CCCHCH]* + H*", "times": "2", "rev-vdW-DF2": [-0.21, 0.55, 8.3, 9.0, 9.6], "r²SCAN+rVV10": [-0.33, 0.56, 8.2, 9.0, 9.5], "optB88-vdW": [-0.04, 0.69, 6.8, 7.8, 8.5], "RPBE": [0.18, 1.0, 3.5, 5.1, 6.2], "bonds_at_the_saddle": "C–H 1.61 Å", "log10_prefactor": 13.9}, {"step": "cyclo[C(CHCH)CCCHCH]* → cyclo[C(CHC)CCCHCH]* + H*", "times": "2", "rev-vdW-DF2": [-0.24, 0.52, 8.7, 9.5, 10.1], "r²SCAN+rVV10": [-0.21, 0.54, 8.5, 9.4, 10.0], "optB88-vdW": [-0.22, 0.57, 8.2, 9.1, 9.7], "RPBE": [-0.32, 0.53, 8.6, 9.4, 10.0], "bonds_at_the_saddle": "C–H 1.69 Å", "log10_prefactor": 14.1}, {"step": "cyclo[C(CHC)CCCHCH]* → cyclo[CCCCHCH]* + CHC*", "times": "2", "rev-vdW-DF2": [0.1, 1.14, 1.8, 3.8, 5.2], "r²SCAN+rVV10": [0.02, 1.21, 1.1, 3.2, 4.7], "optB88-vdW": [0.14, 1.17, 1.5, 3.6, 5.0], "RPBE": [0.03, 1.13, 1.9, 3.9, 5.3], "bonds_at_the_saddle": "C–C 2.04 Å", "log10_prefactor": 13.8}, {"step": "cyclo[CCCCHCH]* → CCHCHCC*", "times": "2", "rev-vdW-DF2": [-1.17, 0.18, 11.5, 11.8, 12.0], "r²SCAN+rVV10": [-1.26, 0.2, 11.3, 11.7, 11.9], "optB88-vdW": [-1.15, 0.18, 11.6, 11.9, 12.1], "RPBE": [-1.08, 0.19, 11.5, 11.8, 12.0], "bonds_at_the_saddle": "C–C 1.91 Å", "log10_prefactor": 13.4}, {"step": "CCHCHCC* → CHCHC* + C2*", "times": "2", "rev-vdW-DF2": [-0.22, 0.94, 3.6, 5.3, 6.6], "r²SCAN+rVV10": [-0.36, 0.95, 3.5, 5.2, 6.5], "optB88-vdW": [-0.21, 0.94, 3.6, 5.3, 6.5], "RPBE": [-0.25, 0.97, 3.4, 5.1, 6.4], "bonds_at_the_saddle": "C–C 2.01 Å", "log10_prefactor": 13.6}, {"step": "CHCHC* → CHC* + CH*", "times": "2", "rev-vdW-DF2": [-0.38, 1.29, 0.1, 2.4, 4.0], "r²SCAN+rVV10": [-0.46, 1.35, -0.6, 1.8, 3.5], "optB88-vdW": [-0.26, 1.34, -0.5, 1.9, 3.6], "RPBE": [-0.27, 1.31, -0.1, 2.2, 3.8], "bonds_at_the_saddle": "C–C 1.75 Å", "log10_prefactor": 13.7}, {"step": "CHC* → C2* + H*", "times": "4", "rev-vdW-DF2": [-0.01, 0.74, 6.6, 7.8, 8.7], "r²SCAN+rVV10": [-0.11, 0.7, 7.0, 8.1, 8.9], "optB88-vdW": [0.04, 0.81, 5.8, 7.1, 8.1], "RPBE": [0.05, 0.81, 5.8, 7.1, 8.1], "bonds_at_the_saddle": "C–H 1.53 Å", "log10_prefactor": 14.3}, {"step": "CH* → C* + H*", "times": "2", "rev-vdW-DF2": [-0.01, 0.87, 5.1, 6.5, 7.5], "r²SCAN+rVV10": [-0.07, 0.88, 5.0, 6.5, 7.5], "optB88-vdW": [0.03, 0.93, 4.4, 6.0, 7.1], "RPBE": [0.01, 0.92, 4.6, 6.1, 7.2], "bonds_at_the_saddle": "C–H 1.57 Å", "log10_prefactor": 14.2}, {"step": "2 C* → C2*", "rev-vdW-DF2": [-0.15, 1.61, -4.4, -1.4, 0.7], "r²SCAN+rVV10": [-0.09, 1.7, -5.4, -2.3, 0.0], "optB88-vdW": [-0.25, 1.46, -2.9, -0.1, 1.8], "RPBE": [-0.17, 1.54, -3.7, -0.8, 1.2], "bonds_at_the_saddle": "C–C 2.25 Å", "log10_prefactor": 12.7}, {"step": "2 H* → H2*, with no saddle by assumption", "times": "9", "note": "Many starts of H2* fell apart as they relaxed on the learned potential PET-MAD, so the simulation lets it split and rejoin with no saddle, beside any path that has one. DFT didn't test that.", "reaction_energy_eV": {"rev-vdW-DF2": 0.68, "r²SCAN+rVV10": 0.75, "optB88-vdW": 0.67, "RPBE": 0.64}}, {"step": "H2* → H2(g)", "times": "9", "rev-vdW-DF2": [0.61, 0.61, 7.9, 9.0, 9.7], "r²SCAN+rVV10": [0.76, 0.76, 6.3, 7.6, 8.5], "optB88-vdW": [0.55, 0.55, 8.5, 9.5, 10.1], "RPBE": [0.41, 0.41, 10.0, 10.7, 11.1], "log10_prefactor": 14.3}, {"step": "Ru* → Ru(s)", "reaction_energy_eV": {"rev-vdW-DF2": -0.42, "r²SCAN+rVV10": -0.42, "optB88-vdW": -0.39, "RPBE": -0.36}}]}, {"dose": "NH3", "sum": "14 NH3(g) + 7 C2* → 14 HCN(g) + 14 H2(g)", "steps": [{"step": "NH3(g) → NH3*", "times": "14", "rev-vdW-DF2": [-1.35, 0.0, 5.3, 5.2, 5.2], "r²SCAN+rVV10": [-1.48, 0.0, 5.3, 5.2, 5.2], "optB88-vdW": [-1.33, 0.0, 5.3, 5.2, 5.2], "RPBE": [-0.85, 0.0, 5.3, 5.2, 5.2]}, {"step": "C2* → 2 C*", "times": "7", "rev-vdW-DF2": [0.15, 1.76, -5.7, -2.5, -0.2], "r²SCAN+rVV10": [0.09, 1.8, -6.2, -2.9, -0.6], "optB88-vdW": [0.25, 1.71, -5.2, -2.1, 0.1], "RPBE": [0.17, 1.71, -5.3, -2.1, 0.1], "bonds_at_the_saddle": "C–C 2.25 Å", "log10_prefactor": 12.9}, {"step": "NH3* → NH2* + H*", "times": "14", "rev-vdW-DF2": [-0.58, 0.84, 4.9, 6.2, 7.1], "r²SCAN+rVV10": [-0.64, 0.86, 4.7, 6.0, 6.9], "optB88-vdW": [-0.56, 0.89, 4.4, 5.8, 6.8], "RPBE": [-0.51, 0.94, 3.9, 5.3, 6.4], "bonds_at_the_saddle": "N–H 1.43 Å", "log10_prefactor": 13.6}, {"step": "NH2* → NH* + H*", "times": "14", "rev-vdW-DF2": [-0.06, 1.15, 3.1, 4.8, 6.1], "r²SCAN+rVV10": [-0.09, 1.19, 2.6, 4.5, 5.8], "optB88-vdW": [0.01, 1.24, 2.1, 4.0, 5.4], "RPBE": [0.1, 1.33, 1.1, 3.2, 4.7], "bonds_at_the_saddle": "N–H 1.51 Å", "log10_prefactor": 14.9}, {"step": "NH* → H* + N*", "times": "14", "rev-vdW-DF2": [-0.24, 1.06, 3.2, 5.0, 6.2], "r²SCAN+rVV10": [-0.35, 1.07, 3.2, 4.9, 6.2], "optB88-vdW": [-0.27, 1.06, 3.2, 4.9, 6.2], "RPBE": [-0.24, 1.09, 2.9, 4.7, 5.9], "bonds_at_the_saddle": "N–H 1.45 Å", "log10_prefactor": 14.3}, {"step": "C* + N* → CN*", "times": "14", "rev-vdW-DF2": [0.02, 1.43, -2.2, 0.5, 2.4], "r²SCAN+rVV10": [0.12, 1.58, -3.7, -0.8, 1.3], "optB88-vdW": [-0.02, 1.38, -1.6, 1.0, 2.8], "RPBE": [0.02, 1.41, -1.9, 0.7, 2.5], "bonds_at_the_saddle": "C–N 2.04 Å", "log10_prefactor": 13.1}, {"step": "CN* + H* → HCN*", "times": "14", "rev-vdW-DF2": [0.41, 0.75, 5.1, 6.5, 7.5], "r²SCAN+rVV10": [0.48, 0.79, 4.7, 6.2, 7.2], "optB88-vdW": [0.4, 0.78, 4.8, 6.2, 7.2], "RPBE": [0.46, 0.76, 5.0, 6.4, 7.4], "bonds_at_the_saddle": "C–H 1.50 Å", "log10_prefactor": 13.1}, {"step": "HCN* → HCN(g)", "times": "14", "rev-vdW-DF2": [2.68, 2.68, -11.1, -6.2, -2.7], "r²SCAN+rVV10": [2.94, 2.94, -13.8, -8.4, -4.7], "optB88-vdW": [2.5, 2.5, -9.2, -4.6, -1.4], "RPBE": [1.76, 1.76, -1.3, 1.9, 4.2], "log10_prefactor": 17.4}, {"step": "2 H* → H2*, with no saddle by assumption", "times": "14", "values": "as above"}, {"step": "H2* → H2(g)", "times": "14", "values": "as above"}]}]}, "competing_reactions": {"fastest_steps_of_each_reactant_and_ligand": {"Ru(EtCp)2*": [{"step": "Ru(EtCp)2* → Ru(EtCp)* + (EtCp)*", "values": "as above"}, {"step": "Ru(EtCp)2* → Ru(cyclo[C(CH2CH3)CCHCHCH])(EtCp)* + H*", "rev-vdW-DF2": [-2.31, 0.56, 6.9, 7.9, 8.6], "r²SCAN+rVV10": [-2.35, 0.62, 6.3, 7.4, 8.2], "optB88-vdW": [-2.32, 0.45, 8.1, 8.9, 9.4], "RPBE": [-2.36, 0.01, 12.7, 12.7, 12.7], "bonds_at_the_saddle": "C–H 1.42 Å", "log10_prefactor": 12.8}, {"step": "Ru(EtCp)2* + H* → Ru(EtCp)* + EtCpH*", "note": "Its top is the highest of several saddles.", "rev-vdW-DF2": [-2.0, 1.12, -0.7, 1.5, 3.1], "r²SCAN+rVV10": [-2.05, 1.33, -3.0, -0.4, 1.5], "optB88-vdW": [-2.13, 1.05, 0.1, 2.1, 3.6], "RPBE": [-2.37, 0.99, 0.7, 2.7, 4.1], "bonds_at_the_saddle": "Ru–C 2.19 Å, C–H 1.40 Å", "log10_prefactor": 11.4}, {"step": "Ru(EtCp)2* → Ru(EtCp)2(g)", "rev-vdW-DF2": [3.07, 3.07, -16.8, -10.9, -6.7], "r²SCAN+rVV10": [3.64, 3.64, -22.9, -15.9, -11.0], "optB88-vdW": [2.86, 2.86, -14.6, -9.0, -5.1], "RPBE": [-0.29, 0.0, 13.0, 13.1, 13.1], "log10_prefactor": 16.1}], "NH3*": [{"step": "NH3* + N* → NH2* + NH*", "rev-vdW-DF2": [-0.33, 0.78, 5.1, 6.3, 7.1], "r²SCAN+rVV10": [-0.29, 0.82, 4.7, 5.9, 6.8], "optB88-vdW": [-0.29, 0.83, 4.6, 5.9, 6.7], "RPBE": [-0.27, 0.97, 3.1, 4.6, 5.7], "bonds_at_the_saddle": "N–H 1.21 Å, N–H 1.41 Å", "log10_prefactor": 13.1}, {"step": "NH3* → NH2* + H*", "values": "as above"}, {"step": "NH3* + NH* → 2 NH2*", "rev-vdW-DF2": [-0.52, 0.98, 3.0, 4.5, 5.6], "r²SCAN+rVV10": [-0.55, 1.02, 2.5, 4.2, 5.3], "optB88-vdW": [-0.57, 0.93, 3.5, 5.0, 6.0], "RPBE": [-0.61, 1.01, 2.7, 4.3, 5.4], "bonds_at_the_saddle": "N–H 1.26 Å, H–N 1.35 Å", "log10_prefactor": 13.1}, {"step": "NH3* → NH3(g)", "rev-vdW-DF2": [1.35, 1.35, 1.7, 4.0, 5.6], "r²SCAN+rVV10": [1.48, 1.48, 0.3, 2.8, 4.6], "optB88-vdW": [1.33, 1.33, 1.9, 4.1, 5.7], "RPBE": [0.85, 0.85, 7.1, 8.4, 9.3], "log10_prefactor": 15.8}], "(EtCp)*": [{"step": "(EtCp)* → cyclo[C(CH2CH3)CCHCHCH]* + H*", "values": "as above"}]}, "the_precursor_alone": {"about": "One dose and purge of the precursor on the clean face at 400 °C, in rev-vdW-DF2's simulation.", "gases_given_off_less_taken_up_per_nm2": {"H2(g)": 9.8, "Ru(EtCp)2(g)": -1.4}, "left_on_each_nm2": {"C2*": 3.8, "CCHCHCC*": 2.2, "CHCHC*": 0.061}, "one_of_its_routes": "Ru(EtCp)2(g) → Ru(s) + 2 CCHCHCC* + 7 H2(g) + 2 C2*", "steps": [{"step": "Ru(EtCp)2(g) → Ru(EtCp)2*", "values": "as above"}, {"step": "Ru(EtCp)2* → Ru(EtCp)* + (EtCp)*", "values": "as above"}, {"step": "Ru(EtCp)* → Ru(cyclo[C(CH2CH3)CCHCHCH])* + H*", "values": "as above"}, {"step": "Ru(cyclo[C(CH2CH3)CCHCHCH])* → Ru* + cyclo[C(CH2CH3)CCHCHCH]*", "values": "as above"}, {"step": "(EtCp)* → cyclo[C(CH2CH3)CCHCHCH]* + H*", "values": "as above"}, {"step": "cyclo[C(CH2CH3)CCHCHCH]* → cyclo[C(CHCH3)CCHCHCH]* + H*", "times": "2", "values": "as above"}, {"step": "cyclo[C(CHCH3)CCHCHCH]* → cyclo[C(CHCH2)CCHCHCH]* + H*", "times": "2", "values": "as above"}, {"step": "cyclo[C(CHCH2)CCHCHCH]* → cyclo[C(CHCH2)CCCHCH]* + H*", "times": "2", "values": "as above"}, {"step": "cyclo[C(CHCH2)CCCHCH]* → cyclo[C(CHCH)CCCHCH]* + H*", "times": "2", "values": "as above"}, {"step": "cyclo[C(CHCH)CCCHCH]* → cyclo[C(CHC)CCCHCH]* + H*", "times": "2", "values": "as above"}, {"step": "cyclo[C(CHC)CCCHCH]* → cyclo[CCCCHCH]* + CHC*", "times": "2", "values": "as above"}, {"step": "cyclo[CCCCHCH]* → CCHCHCC*", "times": "2", "values": "as above"}, {"step": "CHC* → C2* + H*", "times": "2", "values": "as above"}, {"step": "2 H* → H2*, with no saddle by assumption", "times": "7", "values": "as above"}, {"step": "H2* → H2(g)", "times": "7", "values": "as above"}, {"step": "Ru* → Ru(s)", "values": "as above"}]}, "by_thermodynamics": {"about": "Each reactant's most favourable overall reaction by itself or with the film, whatever its rate, among the calculated solids and this network's gases, by rev-vdW-DF2's free energy at 300 °C.", "Ru(EtCp)2": {"reaction": "Ru(EtCp)2(g) → Ru(s) + 19/2 C(s) + 9/2 CH4(g)", "electronic energy, and free energy at 200, 300 and 400 °C with each gas at 1 bar, in eV": {"rev-vdW-DF2": [-4.77, -7.06, -7.48, -7.89], "r²SCAN+rVV10": [-4.83, -7.13, -7.55, -7.95], "optB88-vdW": [-4.96, -7.26, -7.68, -8.08], "RPBE": [-3.83, -6.12, -6.54, -6.95]}, "agreement": "The functionals agree on the sign at 300 °C, where they differ by up to 1.14 eV, or 16% of its mean size."}, "NH3": {"reaction": "NH3(g) → 3/2 H2(g) + 1/2 N2(g)", "electronic energy, and free energy at 200, 300 and 400 °C with each gas at 1 bar, in eV": {"rev-vdW-DF2": [0.84, -0.01, -0.12, -0.24], "r²SCAN+rVV10": [0.99, 0.14, 0.03, -0.09], "optB88-vdW": [0.77, -0.08, -0.19, -0.31], "RPBE": [0.8, -0.05, -0.16, -0.28]}, "agreement": "The functionals disagree on the sign at 300 °C, where they differ by up to 0.22 eV, or 176% of its mean size."}}, "decomposition_in_the_gas": {"method": "Single points in Gaussian bases in our DFT code, on PBE0-D3(BJ) structures, for the single steps that a search with the learned potential OrbMol-v2 found likeliest. Saddles have transition-state theory's rates, and bonds that break without one a ceiling, from rejoining at every collision. The rates are for 10 Pa of the vapour in 100 Pa of N2, and are forward ones alone, so less is lost where the products rejoin. Surfaces, chains and routes of several steps aren't counted, and can be far faster. Against 5 measured rates of silanes' and aluminium alkyls' eliminations at high pressure, the rates were off by a mean factor of 18.1 in ωB97M-V, 19.8 in PBE0-D3(BJ) and 86.0 in r²SCAN-D4. As free-energy barriers, in ωB97M-V, 8 differences between them of over 0.2 eV (0.68 on average) were 29% off, and 100% had the right sign. So ωB97M-V missed our pass mark (tenfold, with differences under 50% off and 85% right in sign). No transition metal's rate was checked, nor the slowing at low pressure. These rates aren't in the simulation.", "Ru(EtCp)2": {"fastest_at_400_°C": "Ru(EtCp)2 → Ru(cyclo[C(CH2)CHCHCHCH])(EtCp) + CH3", "log10 of a ceiling on the calculated channels' forward rate per second at 200, 300 and 400 °C": {"ωB97M-V": [-18.3, -11.7, -7.0], "PBE0-D3(BJ)": [-16.8, -10.4, -5.9], "r²SCAN-D4": [-13.3, -7.5, -3.5], "ωB97M(2)": [-18.6, -11.9, -7.2], "CCSD(T)": [-17.8, -11.2, -6.6]}}, "NH3": {"fastest_at_400_°C": "NH3 → NH2 + H", "log10 of a ceiling on the calculated channels' forward rate per second at 200, 300 and 400 °C": {"ωB97M-V": [-38.2, -29.6, -23.6], "PBE0-D3(BJ)": [-36.8, -28.6, -22.7], "r²SCAN-D4": [-36.3, -28.1, -22.3], "ωB97M(2)": [-38.4, -29.8, -23.8], "CCSD(T)": [-37.9, -29.4, -23.5]}}}}, "simulated_growth": {"about": "Simulated every 25 °C. Growth is the metal's atoms a nm² in the last cycle, and counts from 0.15. It's unlimited, as in chemical vapour deposition, if it's over 30 or if a dose of the precursor by itself still deposits over a quarter as much after 200 to 1,900 s of it, on the shared steps, which lack any traps or routes that this cycle's add. That deposit may then still be changing, by tenfold or more. What one reactant deposits otherwise is named at about that share, and etching is a net loss of the metal. Such rates assume an endless supply of gas. Self-limited growth needn't be saturated, since the cycle may clear the residues that stop a reactant by itself. A window is where growth is self-limited, the metal's share of the deposit is within 9 at.% of the film's, the precursor doesn't go on depositing with its residues, and no foreign solid is named. One is named only if it's favoured at the end of every dose (in unlimited growth, of the precursor's), among the elements and the incomplete set of compounds, nearly all binary, that were calculated. The face also has to hold over one atom a nm² of each of its foreign elements, even if only in whole ligands, so a solid may be favoured within a window too. Of several, the one that gains most for each of its atoms is named, though another may be more stable. All four functionals put every checked deposition from a halide, a carbonyl or RuO4 too far uphill, by about half of its enthalpy's mean size, so a lack of growth, or etching, may be false even where they agree.", "doubt": "In the model all sites are alike, and each fragment and top has the best place that was found, so on this face every site can act as the step's edge, and the terraces have no paths of their own. As the precursor lands, a ligand already lets go of much of its hold on the metal, so its binding includes that, and its first barriers aren't those of the whole molecule. Whether a search finds such a form is partly chance, and can make similar precursors' binding differ by over 2 eV. The precursor's carbon has no sink in the model's main runs, so any that stays shuts the face, and limits the growth by assumption. A lack of deposition by the precursor alone, or a window's upper end, is therefore no sign that it's stable. In the other limit, if its carbon can also become graphite with no barrier, which may be too easy, the precursor alone first goes on depositing at 300 °C in rev-vdW-DF2. Only bare C atoms and chains become graphite, so any other fragments can jam the face, and delay that by over 100 K.", "rev-vdW-DF2": {"outcomes": {"50 to 75 °C": "no growth of Ru", "100 to 450 °C": "no growth of Ru, with solid C favoured", "475 °C": "self-limited growth, with solid C favoured", "500 to 650 °C": "self-limited growth"}, "°C": [100, 150, 200, 250, 300, 350, 400], "Ru in a cycle": [0, 0, 0, 0, 0, 0, 0.011], "Ru from the precursor alone, with no sink for its carbon": [0, 0, 0, 0, 0, 0, 0], "Ru from the precursor alone, if its residues can form solids, and its carbon graphite, with no barrier": [0, 0.015, 0, 0, 0.65, 3.2, 7.6], "C left in broken ligands by its first dose": [20, 21, 21, 21, 20, 20, 19], "at_400_°C_where_the_cycles_give_no_growth": {"left_on_each_nm2": {"C2*": 8.7, "N*": 0.68}, "most_limiting_step": "CHC* → CH* + C*, in the dose and purge of NH3. Its barrier on the bare face is 1.33 eV. Made ten times faster both ways, it raises the growth a few cycles later from 0.011 to 0.085, the most of 34 tried that pile up no residue. Over the last 20 of 200 more cycles the mean growth is 0.085 with that haste, and 0.011 without."}}, "r²SCAN+rVV10": {"outcomes": {"50 to 100 °C": "no growth of Ru", "125 to 475 °C": "no growth of Ru, with solid C favoured", "500 to 650 °C": "self-limited growth"}, "°C": [100, 150, 200, 250, 300, 350, 400], "Ru in a cycle": [0, 0, 0, 0, 0, 0, 0], "Ru from the precursor alone, with no sink for its carbon": [0, 0, 0, 0, 0, 0, 0], "Ru from the precursor alone, if its residues can form solids, and its carbon graphite, with no barrier": [0, 0, 0.021, 0, 0, 0.41, 3.1], "C left in broken ligands by its first dose": [10, 20, 21, 21, 21, 20, 20], "at_400_°C_where_the_cycles_give_no_growth": {"left_on_each_nm2": {"C2*": 6.6, "N*": 1.1, "CCHCHCC*": 1.0}}}, "optB88-vdW": {"outcomes": {"50 to 75 °C": "no growth of Ru", "100 to 425 °C": "no growth of Ru, with solid C favoured", "450 °C": "self-limited growth, with solid C favoured", "475 to 650 °C": "self-limited growth"}, "°C": [100, 150, 200, 250, 300, 350, 400], "Ru in a cycle": [0, 0, 0, 0, 0, 0, 0.023], "Ru from the precursor alone, with no sink for its carbon": [0, 0, 0, 0, 0, 0, 0], "Ru from the precursor alone, if its residues can form solids, and its carbon graphite, with no barrier": [0, 0, 0, 0, 1.7, 3.0, 5.0], "C left in broken ligands by its first dose": [19, 21, 21, 21, 21, 20, 19], "at_400_°C_where_the_cycles_give_no_growth": {"left_on_each_nm2": {"C2*": 8.5, "N*": 0.7}, "most_limiting_step": "C2* → 2 C*, in the dose and purge of NH3. Its barrier on the bare face is 1.71 eV. Made ten times faster both ways, it raises the growth a few cycles later from 0.023 to 0.16, the most of 33 tried that pile up no residue. Over the last 20 of 200 more cycles the mean growth is 0.16 with that haste, and 0.023 without."}}, "RPBE": {"outcomes": {"50 to 75 °C": "no growth of Ru", "100 to 275 °C": "no growth of Ru, with solid C favoured", "300 to 475 °C": "no growth of Ru", "500 to 650 °C": "self-limited growth"}, "°C": [100, 150, 200, 250, 300, 350, 400], "Ru in a cycle": [0.0063, 0, 0, 0, 0, 0, 0.088], "Ru from the precursor alone, with no sink for its carbon": [0.013, 0, 0, 0, 0, 0, 0], "Ru from the precursor alone, if its residues can form solids, and its carbon graphite, with no barrier": [0.013, 0.011, 0.019, 0.03, 0.045, 0.064, 0.088], "still_changing_in_the_last_cycle": "125 to 150 °C", "C left in broken ligands by its first dose": [0.27, 0.55, 0.74, 0.99, 1.3, 1.5, 1.7], "at_400_°C_where_the_cycles_give_no_growth": {"left_on_each_nm2": {"C2*": 2.1, "N*": 0.84, "C*": 0.55, "CN*": 0.11}}}, "rev-vdW-DF2, if every adsorbate crowds every other": {"50 to 75 °C": "no growth of Ru", "100 to 550 °C": "no growth of Ru, with solid C favoured", "575 to 600 °C": "self-limited growth, with solid C favoured", "625 to 650 °C": "self-limited growth"}}, "one_simulated_cycle": {"about": "Cycle 8 of rev-vdW-DF2's simulation at 475 °C, on each nm². Only the largest amounts are given.", "doses": [{"dose": "Ru(EtCp)2", "gases_given_off_less_taken_up": {"H2(g)": 4.4, "Ru(EtCp)2(g)": -0.49, "N2(g)": 0.035}, "left_after_its_purge": {"C2*": 8.9, "N*": 0.057, "Ru*": 0.051}}, {"dose": "NH3", "gases_given_off_less_taken_up": {"H2(g)": 1800000, "NH3(g)": -1200000, "N2(g)": 610000, "HCN(g)": 6.8}, "left_after_its_purge": {"C2*": 5.5, "N*": 0.13, "Ru*": 0.051}}]}, "simulated_window_up_to_400_°C": {"rev-vdW-DF2": "none", "r²SCAN+rVV10": "none", "optB88-vdW": "none", "RPBE": "none", "agreement": "No functional has one.", "rev-vdW-DF2, if every adsorbate crowds every other": "none"}}